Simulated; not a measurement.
{"formula": "HoScO3", "space_group": "Pnma", "property": "Seebeck coefficient against doping and temperature", "of": {"carriers": "holes"}, "method": {"name": "Boltzmann equation at a constant relaxation time, on HSE06's bands without spin–orbit coupling, as our own script fitted them to its levels and r²SCAN's", "program": "Our DFT code and BoltzTraP2 26.3.1", "known_error": "In our only tests with gaps over 1 eV in r²SCAN, on three oxides and TiCoSb, whose gaps reach 2.2 eV, it fell short of all 14 measured coefficients, typically by a third. Those tests were with spin–orbit coupling."}, "notes": ["BoltzTraP2 interpolated the bands from 156 k-points that symmetry leaves distinct, and misses further points near the edges by about 2 meV.", "Each mass is that of one parabolic band with as many holes and the same conductivity or Seebeck coefficient.", "The values without an axis are for grains of all orientations side by side.", "While one sign of carrier conducts, the coefficient depends on how the relaxation time changes with energy, and not on its length. The second set of values has scattering in proportion to the density of states, which in doped crystals missed measurements by more, nearly always falling short, and sometimes had the wrong sign.", "Doping only moves the Fermi level in the static crystal's bands, which is crude at 10²¹ per cm³. Phonon drag and polarons are left out, and whether the crystal can be so doped or so heated isn't calculated.", "The remaining notes are on the crystal's structure and ground state.", "Ho is calculated as trivalent, with its 4f electrons held in the core, so their moment and levels are left out. Its PAW file is pslibrary's, regenerated with an added f projector that was set by agreement with VASP.", "The gap in r²SCAN is usually too narrow, but the 4f levels that are left out, above all Pr's and Tb's, can really lie inside a wide gap, and make the real one narrower still."], "caution": "Some of these results are doubtful; see the notes after them.", "structure": {"cell": {"a": 5.691, "b": 7.894, "c": 5.388}, "sites": [["Ho", "4c", 0.064, 0.25, 0.4789], ["Sc", "4a", 0, 0, 0], ["O", "4c", 0.4416, 0.25, 0.6327], ["O", "8d", 0.1933, 0.5694, 0.6903]], "relaxed_in": "r²SCAN", "starting_structure": "a measured one from the Crystallography Open Database"}, "values": {"net_doping_per_cm3": [1e+18, 1e+19, 1e+20, 1e+21], "seebeck_coefficient_microvolt_per_K": {"300 K": [576, 380, 196, 79], "600 K": [701, 503, 310, 151], "900 K": [778, 580, 384, 203]}, "seebeck_coefficient_with_scattering_by_density_of_states_microvolt_per_K": {"300 K": [500, 304, 126, 7], "600 K": [608, 410, 217, 52], "900 K": [680, 481, 285, 103]}, "seebeck_coefficient_by_axis_microvolt_per_K": {"a": {"300 K": [590, 394, 220, 138], "600 K": [772, 574, 382, 215], "900 K": [841, 643, 446, 256]}, "b": {"300 K": [572, 375, 190, 57], "600 K": [677, 479, 285, 117], "900 K": [745, 547, 350, 167]}, "c": {"300 K": [592, 395, 215, 114], "600 K": [747, 549, 357, 195], "900 K": [822, 624, 428, 241]}}, "conductivity_over_relaxation_time_1e18_per_ohm_m_s": {"300 K": [0.021, 0.2, 1.9, 13], "600 K": [0.014, 0.14, 1.4, 11], "900 K": [0.0099, 0.098, 0.97, 8.3]}, "conductivity_over_relaxation_time_by_axis_1e18_per_ohm_m_s": {"a": {"300 K": [0.0062, 0.062, 0.58, 6.3], "600 K": [0.0062, 0.062, 0.63, 6.6], "900 K": [0.006, 0.06, 0.6, 5.9]}, "b": {"300 K": [0.049, 0.48, 4.5, 27], "600 K": [0.03, 0.3, 2.9, 20], "900 K": [0.018, 0.18, 1.8, 14]}, "c": {"300 K": [0.0069, 0.069, 0.66, 6.1], "600 K": [0.0062, 0.062, 0.61, 5.9], "900 K": [0.0053, 0.053, 0.53, 5.1]}}, "fermi_level_below_the_valence_band_top_eV": {"300 K": [-0.11, -0.05, 0.02, 0.14], "600 K": [-0.29, -0.17, -0.05, 0.1], "900 K": [-0.51, -0.33, -0.15, 0.04]}, "conductivity_mass_in_electron_masses": {"300 K": [1.4, 1.4, 1.5, 2.1], "600 K": [2.0, 2.0, 2.0, 2.6], "900 K": [2.9, 2.9, 2.9, 3.4]}, "seebeck_mass_in_electron_masses": {"300 K": [1.9, 1.9, 2.0, 2.7], "600 K": [2.5, 2.5, 2.6, 3.1], "900 K": [3.0, 3.0, 3.1, 3.3]}, "highest_power_factor_over_relaxation_time_1e10_W_per_m_K2_s": {"300 K": 8.2, "600 K": 25, "900 K": 34}, "doping_at_that_power_factor_per_cm3": {"300 K": 1e+21, "600 K": 1e+21, "900 K": 1e+21}, "seebeck_coefficient_at_that_power_factor_microvolt_per_K": {"300 K": 79, "600 K": 151, "900 K": 203}, "with_a_coefficient_of_at_least_100_microvolt_per_K": {"highest_power_factor_over_relaxation_time_1e10_W_per_m_K2_s": {"300 K": 8.1}, "doping_at_that_power_factor_per_cm3": {"300 K": 3e+20}, "seebeck_coefficient_at_that_power_factor_microvolt_per_K": {"300 K": 129}}, "gap_of_these_bands_eV": 6.39}, "ground_state": {"method": "r²SCAN", "program": "our DFT code", "energy_above_hull_meV_per_atom": 21, "magnetic_order_without_4f_moments": "none"}, "notes_on_the_results": {"notes": ["The bands are r²SCAN's, corrected by a fit to HSE06's own levels at 46 k-points. Near the edges the fit misses a point that is left out of it by about 6 meV, on average.", "The bands have a gap of 6.39 eV, against a gap of 5.12 eV in r²SCAN. The 4f electrons of Ho are held in the core. That leaves out their moments, which would scatter the carriers, and their levels, which may lie in the gap and trap them.", "Within 0.3 eV of their top, the valence bands have maxima at Γ (one valley), at Γ (one valley, 0.15 eV lower), at Γ (one valley, 0.21 eV lower) and at the zone-boundary point k = (0.5, 0, 0.5) (one valley, 0.27 eV lower). Here k is in the reciprocal axes of the conventional cell. Valleys with a barrier of under 15 meV between them count as one.", "These bands leave out spin–orbit coupling, which our DFT code can't give with the PAW files that we made to hold 4f in the core. It would change the coefficient wherever it splits or moves a band's edge. In VASP's r²SCAN, the bands have a gap of 5.11 eV with it, and a gap of 5.12 eV without.", "The highest power factor is sought among the dopings of 10¹⁷ to 10²¹ per cm³ that give the coefficient the carriers' own sign, and leave the Fermi level within 0.5 eV of the gap. At 300, 600 and 900 K it is still rising at one of those limits. At 300 K its coefficient is under 100 μV/K in size, so the carriers' own conduction of heat would leave a poor thermoelectric.", "The remaining notes are on the crystal's structure and ground state.", "Only estimates put some other structures of this formula higher, so one may still be lower. They rest on stored DFT results in VASP's r²SCAN, shifted by a fit to the scale of our DFT code's r²SCAN. Only the shift depends on structures that a learned potential relaxed."]}, "run_times": {"this_property": ["Our DFT code, r²SCAN single point with band energies, 3 runs (20 atoms, 36 k-points): from 9 s (bands at 44 k-points) to 13 s (bands at 94 k-points) on 16 vCPUs (Intel Xeon), summing to 33 s.", "Our DFT code, r²SCAN single point with band energies, 3 runs (20 atoms, 36 k-points): from 10 s (bands at 4 k-points) to 14 s (bands at 10 k-points) on 4 vCPUs (Intel Xeon), summing to 38 s.", "Gaussian-process model of a hybrid's correction to the bands, 3 runs: 3 to 7 s each on 4 vCPUs (Intel Xeon), summing to 13 s.", "Our DFT code, HSE06 single point with band energies, 2 runs (20 atoms, 24 k-points, light settings): 3.1 min (bands at 16 k-points) and 3.6 min (bands at 20 k-points) on 16 vCPUs (Intel Xeon).", "BoltzTraP2, band interpolation and Boltzmann transport (20 atoms, 23 bands, 156 irreducible k-points): 14 s on 4 vCPUs (Intel Xeon).", "BoltzTraP2, band interpolation and search for valleys (20 atoms, 23 bands, 156 irreducible k-points): 4 s on 4 vCPUs (Intel Xeon).", "Together these used 2.0 vCPU-hours."]}}